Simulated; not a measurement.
{"material": "amorphous C₅₂Si₂₄N₁₄O₁₀ at 2.413 g/cm³", "nominal_atomic_percent": {"C": 52.0, "N": 14.0, "O": 10.0, "Si": 24.0}, "how_its_cells_were_made": "Learned potentials (NEPs) cooled 6 melts of about 100 atoms (starting temperature 4300 to 4900 K) at 9.7 to 170 K/ps, at the stated density. Of several coolings of each, the amorphous one of lowest energy was annealed by the learned potential PET-MAD. The amorphous ones were 6 from NEP89. VASP, in r²SCAN+rVV10 without spin, then relaxed each glass's atoms at 0 K. Springs hindered gas molecules from forming while it was hot, and O from bonding to C or H. The density is an input. So fast a quench leaves far more dangling bonds than a real film has, and the composition may really crystallise or unmix.", "cell": "Number 6 of 6. One cell's values scatter about the glass's.", "atoms_in_the_cell": {"C": 52, "N": 14, "O": 10, "Si": 24}, "structure": {"method": "A learned potential's quench, last relaxed in r²SCAN+rVV10 by our DFT code.", "cubic_cell_side_angstrom": 10.442, "positions_angstrom": {"C": [[4.99, 7.12, 4.41], [7.86, 5.88, 7.25], [0.59, 2.0, 2.4], [3.57, 7.23, 7.58], [9.56, 1.54, 0.08], [5.73, 8.82, 9.82], [9.24, 5.61, 7.28], [9.11, 4.86, 0.73], [4.9, 5.99, 5.23], [1.9, 6.08, 0.08], [6.25, 0.89, 9.73], [9.96, 5.99, 8.51], [3.82, 1.79, 5.59], [5.01, 4.66, 8.37], [7.22, 9.13, 5.45], [6.64, 2.61, 5.62], [6.92, 9.41, 6.84], [5.5, 3.59, 5.5], [9.93, 4.77, 6.38], [2.89, 6.3, 6.71], [5.84, 10.14, 10.42], [0.95, 6.26, 8.3], [4.17, 3.18, 5.49], [9.39, 0.23, 10.3], [9.24, 9.48, 0.65], [9.23, 8.72, 9.93], [2.56, 9.67, 0.27], [0.89, 4.84, 6.35], [6.84, 0.33, 7.16], [7.08, 4.95, 6.44], [2.42, 1.47, 5.59], [1.68, 2.54, 2.25], [7.68, 3.52, 6.39], [9.09, 3.75, 5.66], [8.69, 6.19, 0.79], [8.87, 3.76, 4.2], [1.47, 2.5, 5.76], [5.9, 4.96, 5.66], [9.07, 4.61, 3.11], [1.55, 5.91, 7.08], [3.6, 5.55, 5.77], [4.85, 0.85, 5.97], [9.12, 3.98, 1.84], [1.99, 5.53, 1.22], [3.09, 7.33, 8.86], [3.19, 4.19, 5.69], [1.9, 6.65, 9.31], [6.83, 1.08, 8.4], [1.84, 3.84, 5.91], [6.17, 1.26, 6.16], [8.26, 9.75, 4.77], [1.7, 9.39, 1.16]], "N": [[10.4, 7.19, 2.87], [0.44, 9.93, 6.52], [9.59, 1.82, 7.67], [3.14, 9.16, 5.39], [8.1, 1.33, 2.74], [0.65, 9.96, 4.06], [7.43, 6.82, 8.28], [4.76, 7.97, 7.24], [9.44, 9.9, 9.08], [5.13, 3.51, 8.59], [1.27, 1.17, 8.75], [3.53, 10.02, 8.28], [2.22, 7.87, 3.15], [9.38, 9.38, 2.01]], "O": [[1.77, 5.03, 3.61], [4.26, 9.38, 2.79], [5.36, 3.36, 0.65], [7.71, 7.08, 3.52], [6.64, 9.37, 2.72], [3.58, 1.84, 9.95], [3.99, 3.88, 2.74], [5.08, 1.33, 2.33], [6.47, 3.46, 2.97], [8.17, 3.66, 9.1]], "Si": [[5.19, 2.96, 2.19], [1.79, 10.17, 5.36], [5.32, 10.21, 1.89], [9.33, 2.16, 1.78], [0.02, 0.21, 7.96], [4.21, 9.62, 6.71], [1.45, 6.43, 2.82], [2.44, 4.14, 2.4], [5.15, 2.34, 9.88], [8.17, 10.08, 2.97], [8.72, 7.01, 9.58], [9.6, 4.4, 9.5], [2.73, 0.61, 9.33], [7.91, 2.52, 7.97], [0.62, 8.83, 2.72], [9.84, 10.43, 5.19], [3.63, 8.34, 3.93], [3.94, 8.79, 9.55], [0.09, 2.35, 9.18], [6.28, 8.16, 8.15], [10.08, 2.18, 5.91], [6.56, 7.99, 4.11], [7.53, 2.6, 3.82], [8.9, 6.43, 2.62]]}}, "density": {"method": "It's an input.", "g_per_cm3": 2.41}, "pressure": {"method": "The static pressure at that density, in r²SCAN+rVV10 by our DFT code.", "known_error": "It was within 1.5 GPa of VASP's in 19 films. It depends on the quench, and isn't a prediction of a deposited film's stress.", "gpa": 0.2}, "thermal_conductivity": {"method": "Calculated by the harmonic theory of Allen and Feldman, in r²SCAN+rVV10 without spin, by our plane-wave PAW DFT code. That relaxed the cell's atoms again at its volume, to 0.003 eV/Å, and found its force constants by perturbation theory, at 500 eV and the k-point (¼, ¼, ¼). They were interpolated to 4×4×4 wavevectors. The long-ranged forces of the Born charges are left out in this cell, where the filled and empty levels at that k-point, which may be a defect's, lie within 0.5 eV, and the levels there are smeared by 0.05 eV. A mode's diffusivity sums its couplings to the others by the heat flux, and we gave that sum's delta function a Gaussian's standard deviation of 2 meV, which is four spacings of the lower half of the modes. The modes have Bose–Einstein statistics, and the structure is frozen at every temperature. Anharmonicity, the long free paths of sound waves, any electrons' heat and a film's interfaces are left out.", "known_error": "It failed its check, and can read far too low. For 17 films of silicon nitride, silicon and carbon at room temperature, it gave a median 0.7 of the measured value, and 0.4 to 1.0 for eight in ten. It told them apart no better than one constant does. Hydrogenated silicon came out at a third of the measured value, and a bulk diamond-like carbon at under a tenth. Three carbon films read 0.8 to 1.5 at room temperature, and 0.4 to 0.9 at 100 K.", "cautions": ["Some of these results are doubtful; see the notes after them."], "at_300_k_w_per_m_k": 1.09, "along_x_y_and_z_at_300_k_w_per_m_k": [1.21, 1.14, 0.923], "by_temperature_w_per_m_k": {"100 K": 0.4, "150 K": 0.647, "200 K": 0.841, "250 K": 0.986, "300 K": 1.09, "400 K": 1.24, "500 K": 1.32, "600 K": 1.38}, "notes_on_the_results": {"cautions": ["In this cell, halving or doubling the Gaussian changes the value at 100 K by 10%."]}}, "run_times": ["r²SCAN+rVV10 relaxation, perturbation theory and Allen–Feldman sums in our DFT code (100 atoms): 456 s on 16 vCPUs (AMD EPYC)."]}